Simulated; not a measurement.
{"material": "amorphous Si₁O₁.₂₂N₀.₅₂ on monolayer MoS₂", "family": "amorphous insulators on monolayer channels", "design": {"channel": "MoS2", "host": "Si", "guest": null, "share": 0.3, "nitrogen": 0.3}, "what": "band alignment of amorphous Si₁O₁.₂₂N₀.₅₂ and monolayer MoS₂, as the mean of 3 stacks", "method": "A stack is periodic, with one perfect trigonal prismatic sheet of 12 formula units between the two faces of a film of the insulator. The film was melted and quenched alone by the learned potential PET-MAD, with every mass set to 25 u, and four hydrogens on each face, which extra anions balance (two H₂O in an oxide). Restraints kept it within 21 Å, the anions apart, and each hydrogen on an anion near its face. That potential, with D3's dispersion, laid the sheet on the film and set the stack's height. Then r²SCAN+rVV10 relaxed its atoms for up to about eight steps at Γ, and r²SCAN at one other k-point lined up the sheet and the film's middle by the potentials at their atoms. The insulator's edges are medians over 6 cells of the glass alone, which PET-MAD quenched and r²SCAN relaxed. They are from PBE0 with 1/ε∞ of exact exchange, in one snapshot of PET-MAD's zero-point and 300 K vibrations. The sheet is cut from the 2H crystal, as r²SCAN+rVV10 relaxes that. Its edges are the free sheet's in HSE06, each moved as spin–orbit coupling moves r²SCAN's. The code is our DFT code, but for the crystal, the spin–orbit shifts and the glass's ε∞, which are VASP's. VASP is version 6.6.1, in our patched build r9 for the channel, and its unpatched build for the permittivity. Stacks and cells of the glass are tested by their structures, with limits of our own, and those that fail are left out of the means. A stack fails if its film flew apart in the melt, if its film is polarised, if it holds a molecule of N₂, or if it partly crystallised. A cell of the glass fails for either of the last two reasons, and also counts as partly crystallised if neighbouring cations' bond-order vectors q₆ overlap by over 0.5 on average. One with a bond between two anions is also run in r²SCAN on 2×2×2 k-points, and fails unless it has a gap of at least 0.5 eV there. Any that fail several tests are counted under only one. The method's own check against measurements was made without these tests. A film counts as polarised if its ions' formal charges, such as −2 for O, add up to a dipole of over 15 e Å, or if its potential varies by over 1 eV with depth. That potential is r²SCAN's at the atoms, less the bulk glass's, averaged over each of six layers 3 Å deep, and without the part that the two surfaces share in the median of this design's films. In 1 of the 6 cells of the glass that count, the conduction edge passes over a different number of empty levels in the snapshot than at rest, so its shift with the vibrations is partly a change of level. The optical permittivity is from r²SCAN in VASP.", "check_against_measurements": {"summary": "This method failed its check, against 20 barriers for holes by photoemission on MoS₂ and WS₂ of one or more layers. A change of insulator was 1.31 eV off (root mean square), where 0.5 was allowed and predicting no change gives 1.28. The values were 1.0 eV off, and the worst, one each of TiO₂ and ZnO, 2.5 eV. Three changes of channel on silica were 0.95 eV off, against 0.57. Six conduction edges by internal photoemission were from 0.4 eV too low to 1.4 eV too high. These figures are from before hydrogen was tethered to the anions in the melt. The channel's gap, which the barrier for electrons subtracts, is unchecked, as are the density, the permittivity and the bonds.", "properties": {}}, "caveats": ["A stack has a gap if r²SCAN gives it over 0.3 eV at its one k-point. The others are averaged in, and the mean is unsound if they are the majority.", "By our own rule, a cell is partly crystallised if its cations' strongest Bragg peak is over half a perfect crystal's. Glassy ones have 0.15 to 0.4 of it, and some lie between.", "The hybrid's gaps of these glasses can miss those of real films by about 2 eV either way. Silica's is 9.9 eV against a measured 8.9 (Afanas'ev and Stesmans, 2000).", "The quick quench leaves defects in some films, such as molecules of water, or silicon with under four anions."], "caution": "Some of these results are doubtful; see the notes after them.", "against_photoemission": "This very pair wasn't compared. In the check's SiO₂ on monolayer MoS₂, the insulator's conduction edge over the channel's valence edge is 1.41 eV above one group's measured value. In the check's SiO₂ on multilayer MoS₂, the insulator's conduction edge over the channel's valence edge is 0.97 eV above one group's measured value. Nitrogen moves the valence edge, and this design may miss by another amount.", "percent_of_stacks_with_a_gap": 66.667, "channel_gap_ev": 2.088, "values": {"electron_barrier_ev": 3.136, "hole_barrier_ev": 1.351, "insulator_gap_ev": 6.576, "density_g_cm3": 2.412, "optical_permittivity": 2.592}, "standard_errors_of_sampling": {"electron_barrier_ev": 0.152, "hole_barrier_ev": 0.186, "insulator_gap_ev": 0.314, "density_g_cm3": 0.021, "optical_permittivity": 0.024}, "standard_deviation_between_stacks_ev": 0.066, "with_the_glass_edges_from": {"r2scan": {"electron_barrier_ev": 2.105, "hole_barrier_ev": -0.494}, "hse06": {"electron_barrier_ev": 2.378, "hole_barrier_ev": 0.166}, "dielectric_dependent_pbe0_at_rest": {"electron_barrier_ev": 3.2, "hole_barrier_ev": 1.333}}, "tests_of_the_structures": {"stacks": {"calculated": 16, "passed": 3, "polarised": 11, "holding_nitrogen_gas": 2}, "cells_of_the_glass": {"calculated": 6, "passed": 6}}, "estimate_for_four_sheets": {"how": "No such stack was calculated. Four free sheets' edges are placed by the potentials at their outermost sheet's atoms, in the monolayer's line-up. They are from a 6×6 k-mesh, which can widen the gap by about 0.1 eV.", "electron_barrier_ev": 3.144, "hole_barrier_ev": 1.891, "channel_gap_ev": 1.541}, "definitions": "The barrier for holes is the channel's valence edge less the insulator's, and that for electrons is the insulator's conduction edge less the channel's. By our own rule, the glass's valence edge passes over one filled level for every 20 anions, which in oxides usually puts it 0.2 to 0.7 eV under the highest, and with nitrogen can put it further. Its conduction edge passes over up to as many empty levels that are spread over fewer than ten atoms.", "notes_on_the_results": {"caveats": ["The barriers rest on the dipoles of the film's faces, which the potential and the assumed amount of hydrogen set, and the standard errors leave that out. The potential feels no long-range field, and nothing keeps a film unpolarised. So a stack's barriers are for the film's middle, between faces whose own can differ by up to 1 eV in the stacks that count. An insulator that is grown on a sheet may meet it quite differently, and its screening of the sheet's gap isn't included."]}, "run_times": ["r²SCAN and HSE06 on the channel in our DFT code, 2 runs (3 to 12 atoms): 8 to 30 s each on 16 vCPUs (AMD EPYC, Intel Xeon).", "melt, quench and vibrations of the glass with PET-MAD, 6 runs (118 atoms): 2,823 to 2,901 s each on 4 vCPUs (AMD EPYC).", "r²SCAN relaxation of the glass in our DFT code, 6 runs (118 atoms): 81 to 374 s each on 16 vCPUs (AMD EPYC, Intel Xeon).", "levels of the glass in our DFT code, once with HSE06 and twice with dielectric-dependent PBE0, 6 runs (118 atoms): 159 to 203 s each on 16 vCPUs (AMD EPYC).", "melt and quench of the film with PET-MAD, 16 runs (143 atoms): 2,606 to 3,207 s each on 4 vCPUs (AMD EPYC).", "relaxation of the sheet on the film with PET-MAD and D3, 16 runs (179 atoms): 239 to 822 s each on 4 vCPUs (AMD EPYC, Intel Xeon).", "r²SCAN+rVV10 relaxation of the stack in our DFT code, 16 runs (179 atoms): 53 to 170 s each on 16 vCPUs (AMD EPYC, Intel Xeon)."]}